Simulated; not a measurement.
{"property": "XPS core-level shifts at a defect", "host": "rutile SnO₂", "formula": "SnO2", "space_group": "P4_2/mnm", "defect": "a vacancy of O next to a vacancy of Sn", "symbol": "v_O–v_Sn(-2)", "charge": -2, "series": ["Core-level shifts of the host's atoms around native defects in rutile SnO₂"], "method": "Every value is calculated by DFT, and not measured, in the plane-wave PAW program VASP 6.6.1. The cell has 120 sites, on a lattice from r²SCAN in our DFT code, with one mean-value k-point, a cutoff of 410 eV and the PAW files O and Sn_d. The start is the lowest state of this charge in an earlier search of many sites, shapes and spins, in r²SCAN and HSE06. Its relaxation is in the meta-GGA r²SCAN, as a closed shell. That state's bonds, charges and core levels are used to choose at most three atoms, within 5.5 Å of the defect. On that structure, r²SCAN, the screened hybrid HSE06 and the GGA PBEsol give each one's binding energy as the difference of two total energies (ΔSCF), without and with a whole core hole. Its electron leaves the cell, the valence electrons relax, and the atoms and the other core electrons are held. The hole has no spin, and there is no spin–orbit coupling. Such an energy holds a constant of the PAW file, so only its shift is given, from a reference in the same supercell. Our own code aligns each cell with the perfect one by its far atoms' core levels, and takes out the potential of a charged defect's images, as Kumagai and Oba's point charges (Phys. Rev. B 89, 195205) in the crystal's calculated static permittivity. Bader charges are from critic2, with the smooth valence density summed in the whole density's basins, so they can differ from all-electron ones. The warm-ups start from neutral atoms' density, which in a charged cell draws a harmless warning from VASP's mixer (BRMIX).", "definitions": "A positive shift is to a higher binding energy. It's that between two peaks of one sample, with one Fermi level, in the limit of few defects. A defect that moves the Fermi level also moves all the peaks together, which isn't counted. A charged defect's own potential is counted, with no screening by free carriers or by a nearby defect of the other sign. The initial-state part is from the Kohn–Sham core level in the ground state, and the screening part is the rest, which is negative where the electrons screen the hole better than at the reference. The final state is the one that an SCF with a closed shell reached, and there are no satellites, widths or intensities. Few atoms lie beside a dilute defect, so a shift doesn't show that its peak could be seen. A small v is a vacancy.", "lab_check": "This method missed its lab check, whose mark was a mean miss of 25%. On 36 shifts of a host's atom with one or two known bonds changed, r²SCAN's mean miss was 0.63 eV, or 56% of the measured shifts' mean size (59% in HSE06 and 52% in PBEsol). Of the 34 that were measured at 0.3 eV or more, it gave 33 the right sign and 1 almost no shift, but it gave the smaller shift of Si–H in silicon the wrong sign. All are lines of O, C, Si, Ge or As, so no metal's line was checked, and none was measured at a lone defect in a bulk crystal. They are of the same bond at a surface, at an interface or in a film, where its strain, screening and charge differ. Our shift was too large in 13 of the 14 where our defect was charged (mostly O–H), and too small in 15 of the 22 where it was neutral. On 6 shifts between two forms of a guest, mostly in heavily doped or implanted samples, r²SCAN's mean miss was 2.55 eV (89%), with every sign right. Most of that miss is from two shifts in SiO₂ between forms of opposite charge, which it made about 2.5 times too large.", "known_error": "In our tests in r²SCAN, a cell about twice as large moved 35 shifts at 16 charged defects by a mean 0.02 eV (1.5% of their mean size) and at most 0.08, and 12 shifts at 6 neutral ones by a mean 0.04 eV (6%) and at most 0.15, at a deep defect in silicon. A cutoff of 600 eV with harder PAW files for the light elements moved 20 shifts by a mean 0.01 eV (0.7%). Like atoms' core levels in the perfect cells differ by up to 0.04 eV, and mostly by under 0.01, so a shift of under 0.1 eV means little. Searching 61 defects again, with three times the random moves, found a lower state at 7 of their 183 stable charges (4%).", "lines": [{"line": "O 1s", "atom": "O5", "which": "the O whose bonds the defect changes most, or one of several such, which is on or near a site of its own, 2.2 Å from the nearest part of the defect", "neighbours_in_r²SCAN": "2 Sn at 1.92 to 1.94 Å", "Bader_charge_in_r²SCAN_e": -1.24, "against": "the line of O in the perfect crystal", "shift_eV": {"r²SCAN": -2.4, "HSE06": -2.44, "PBEsol": -2.25}, "agreement_between_methods": "The three methods agree on the sign. They span 0.19 eV, or 8% of their mean size.", "parts_in_r²SCAN_eV": {"initial_state": -2.46, "screening": 0.06}, "alignment_and_images_included_in_r²SCAN_eV": -0.87, "reference_sites_in_r²SCAN": [{"neighbours": "3 Sn at 2.06 to 2.07 Å", "Bader_charge_e": -1.29}]}, {"line": "Sn 3d", "atom": "Sn7", "which": "the Sn whose bonds the defect changes most, or one of several such, which is on or near a site of its own, 2.3 Å from the nearest part of the defect", "neighbours_in_r²SCAN": "5 O at 1.93 to 2.10 Å", "Bader_charge_in_r²SCAN_e": 2.45, "against": "the line of Sn in the perfect crystal", "shift_eV": {"r²SCAN": -0.41, "HSE06": -0.37, "PBEsol": -0.41}, "agreement_between_methods": "The three methods agree on the sign. They span 0.04 eV, or 10% of their mean size.", "parts_in_r²SCAN_eV": {"initial_state": -0.33, "screening": -0.08}, "alignment_and_images_included_in_r²SCAN_eV": -0.88, "reference_sites_in_r²SCAN": [{"neighbours": "6 O at 2.06 to 2.07 Å", "Bader_charge_e": 2.58}]}, {"line": "Sn 3d", "atom": "Sn14", "which": "of the Sn at and around the defect, the one with the largest initial-state shift, which is on or near a site of its own, 3.0 Å from the nearest part of the defect", "neighbours_in_r²SCAN": "6 O at 1.94 to 2.16 Å", "Bader_charge_in_r²SCAN_e": 2.57, "against": "the line of Sn in the perfect crystal", "shift_eV": {"r²SCAN": -1.48, "HSE06": -1.5, "PBEsol": -1.38}, "agreement_between_methods": "The three methods agree on the sign. They span 0.12 eV, or 8% of their mean size.", "parts_in_r²SCAN_eV": {"initial_state": -1.48, "screening": 0.0}, "alignment_and_images_included_in_r²SCAN_eV": -0.85, "reference_sites_in_r²SCAN": [{"neighbours": "6 O at 2.06 to 2.07 Å", "Bader_charge_e": 2.58}]}], "structure_in_r²SCAN": {"shape": "A 6-fold site of Sn is empty. A 3-fold site of O is empty. The two empty sites are 2.07 Å apart.", "largest_force_eV_per_Å": 0.03, "triplet_above_the_closed_shell_at_this_structure_and_k_point_eV": 1.99, "nearest_and_most_shifted_atoms": {"columns": "atom, x, y and z (Å from the defect's middle), Bader charge (e), and initial-state shift (eV; O 1s and Sn 3d) from its own site in the perfect crystal, or for one of the defect's own atoms from its reference", "rows": ["O1 1.057 1.909 -0.764 -1.19 -2.05", "O2 -1.900 -1.070 -0.765 -1.18 -2.05", "O3 -1.399 1.396 0.890 -1.19 -1.65", "O4 0.515 -0.532 -2.489 -1.24 -2.40", "O5 -1.453 1.454 -2.491 -1.24 -2.46", "Sn6 2.053 -2.066 0.771 +2.47 +0.13", "Sn7 -0.642 0.638 2.490 +2.45 -0.33", "O8 0.927 -2.760 2.327 -1.27 -0.03", "O9 2.756 -0.943 2.331 -1.28 +0.00", "O10 1.012 1.847 2.399 -1.29 -0.41", "O11 -1.857 -1.009 2.396 -1.28 -0.42", "O12 2.819 -0.993 -0.753 -1.27 -0.27", "O13 0.986 -2.843 -0.758 -1.27 -0.29", "Sn14 -0.474 0.461 -3.847 +2.57 -1.48", "O15 0.406 -0.413 3.975 -1.28 -0.36", "O16 3.412 1.419 0.830 -1.29 -0.61", "Sn17 1.852 2.777 -2.352 +2.54 -0.95", "Sn18 -2.808 2.816 -2.399 +2.55 -1.00"]}, "primitive_cell_Å": ["0.0000 0.0000 3.2007", "4.7596 0.0000 0.0000", "0.0000 4.7596 0.0000"], "supercell_matrix": [[-2, 2, -1], [2, -1, -2], [-2, -2, 1]], "nearest_image_Å": 12.4}, "run_times": ["r²SCAN relaxation in VASP, with core levels and a triplet's single point (118 atoms): 774 s on 16 vCPUs (AMD EPYC).", "r²SCAN relaxation of the perfect cell in VASP, with core levels (120 atoms): 275 s on 16 vCPUs (AMD EPYC).", "r²SCAN single point in VASP, and its Bader charges in critic2, 2 runs (118 to 120 atoms): 169 to 186 s each on 16 vCPUs (AMD EPYC).", "r²SCAN single points without a core hole and with each, in VASP, from a semilocal warm-up, 3 runs (118 to 120 atoms): 376 to 823 s each on 16 vCPUs (AMD EPYC).", "HSE06 single point without a core hole, in VASP, from a semilocal warm-up, 2 runs (118 to 120 atoms): 536 to 693 s each on 16 vCPUs (AMD EPYC, Intel Xeon).", "HSE06 single point with a core hole, in VASP, from a semilocal warm-up, 5 runs (118 to 120 atoms): 743 to 1,626 s each on 16 vCPUs (AMD EPYC).", "PBEsol single points without a core hole and with each, in VASP, from a semilocal warm-up, 3 runs (118 to 120 atoms): 220 to 586 s each on 16 vCPUs (AMD EPYC).", "PBEsol single point without a core hole, in VASP, from a semilocal warm-up (120 atoms): 95 s on 16 vCPUs (Intel Xeon)."]}